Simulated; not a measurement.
{"formula": "WP3O9", "space_group": "Cc", "property": "Bader charges", "method": {"name": "r²SCAN+U (U = 3 eV on W), with Bader's analysis of the density", "program": "our DFT code", "known_error": "In our tests on over 100 crystals, our DFT code's and VASP's mean charges of an element differed by 0.01 e in the median, and by about 0.3 e at most, in perchlorates, where our DFT code's match a calculation with all the electrons."}, "notes": ["Sites are numbered by element in the order of the structure's list, and are given only where an element's atoms differ by 0.05 e or more.", "A Bader charge is not an oxidation state: in a salt it's usually smaller, and in an alloy it also counts how the atoms share the space.", "Our own script averages the atoms' charges, and gives any maximum of the density on a bond between two like atoms of a non-metal or metalloid to those atoms.", "The values leave out spin–orbit coupling.", "The remaining notes are on the crystal's structure and ground state.", "The gap in r²SCAN+U may be too narrow, but a U on Mo or W can also open a gap in a crystal that is really a metal.", "The magnetic orders were compared without spin–orbit coupling, which is strong on W, and can change which is lowest.", "r²SCAN+U can choose the wrong magnetic order, or give one to a crystal that really has none."], "caution": "The crystal's structure or ground state is in some doubt; see the notes after the results.", "values": {"mean_charges_e": {"W": 2.23, "P": 3.91, "O": -1.55}, "charges_of_unlike_sites_e": {"O1": -1.51, "O2": -1.52, "O3": -1.52, "O4": -1.61, "O5": -1.61, "O6": -1.61, "O7": -1.53, "O8": -1.53, "O9": -1.52}, "mean_basin_volumes_Å3": {"W": 13.8, "P": 2.8, "O": 16.3}}, "structure": {"cell": {"a": 13.586, "b": 6.64, "c": 9.646, "beta": 127.06}, "sites": [["W", "4a", 0, 0.2383, 0], ["P", "4a", 0.1435, 0.1034, 0.8269], ["P", "4a", 0.2435, 0.4339, 0.7337], ["P", "4a", 0.3557, 0.0871, 0.6724], ["O", "4a", 0.0376, 0.1195, 0.8344], ["O", "4a", 0.1278, 0.0353, 0.1939], ["O", "4a", 0.1551, 0.4217, 0.0962], ["O", "4a", 0.1728, 0.3214, 0.795], ["O", "4a", 0.2678, 0.0561, 0.0116], ["O", "4a", 0.2663, 0.2692, 0.6355], ["O", "4a", 0.361, 0.4888, 0.3925], ["O", "4a", 0.3913, 0.0194, 0.3322], ["O", "4a", 0.457, 0.1587, 0.6669]], "relaxed_in": "r²SCAN+U (U = 3 eV on W)", "starting_structure": "a calculated one from the Alexandria database"}, "ground_state": {"method": "r²SCAN+U", "program": "our DFT code", "energy_above_hull_meV_per_atom": 0, "magnetic_order": "ferromagnetic", "kind_of_order_is_decided_in_this_method": false}, "notes_on_the_results": {"notes": ["The basins leave out 2% of the cell, where the density is under 0.001 electrons per bohr³.", "The remaining notes are on the crystal's structure and ground state.", "The magnetic order is undecided, since the lowest states are too close to rank with confidence.", "The gap depends on the order: in r²SCAN+U and on the same k-points, another state, with opposed spins and no net moment, has a gap that is 0.17 eV wider."]}, "run_times": {"this_property": ["Our DFT code, r²SCAN+U single point with Bader charges (26 atoms, 120 k-points, spin-polarised): 65 s on 16 vCPUs (AMD EPYC)."]}}